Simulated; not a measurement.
{"formula": "SrPd9Ga3", "space_group": "C2/m", "property": "electric field gradients and quadrupole couplings", "method": {"name": "r²SCAN", "program": "our DFT code", "known_error": "In our tests on 74 crystals, 83 quadrupole couplings of various elements lay typically 10% from the measured ones, and within 25% four times in five, though small ones can be far off."}, "notes": ["The gradients are for atoms at rest. Vzz is the tensor's principal value of largest size. A coupling is the size of eQVzz/h, for the isotope's tabulated quadrupole moment Q (Stone, IAEA, INDC(NDS)-0833, 2021). A site's number counts its element's sites in the structure's order."], "caution": "Some of these results are doubtful; see the notes after them.", "structure": {"cell": {"a": 5.287, "b": 12.907, "c": 6.583, "beta": 110.09}, "sites": [["Sr", "2a", 0, 0, 0], ["Pd", "2c", 0, 0, 0.5], ["Pd", "8j", 0.095, 0.387, 0.2241], ["Pd", "8j", 0.1442, 0.1794, 0.3348], ["Ga", "2d", 0, 0.5, 0.5], ["Ga", "4e", 0.25, 0.25, 0]], "relaxed_in": "r²SCAN", "starting_structure": "a calculated one from the Alexandria database"}, "values": {"sites": {"Sr": {"Vzz_1e21_V_per_m2": -1.28, "asymmetry": 0.15, "isotope": "87Sr", "quadrupole_coupling_size_MHz": 9.43, "highest_NQR_line_MHz": 1.57}, "Pd1": {"Vzz_1e21_V_per_m2": 5.63, "asymmetry": 0.18, "isotope": "105Pd", "quadrupole_coupling_size_MHz": 89.8, "highest_NQR_line_MHz": 26.8}, "Pd2": {"Vzz_1e21_V_per_m2": 2.44, "asymmetry": 0.66, "isotope": "105Pd", "quadrupole_coupling_size_MHz": 39.0, "highest_NQR_line_MHz": 10.9}, "Pd3": {"Vzz_1e21_V_per_m2": 3.87, "asymmetry": 0.8, "isotope": "105Pd", "quadrupole_coupling_size_MHz": 61.7, "highest_NQR_line_MHz": 16.9}, "Ga1": {"Vzz_1e21_V_per_m2": -7.64, "asymmetry": 0.53, "Vzz_axis": "at 39° to its shortest bond (to Pd)", "isotope": "69Ga", "quadrupole_coupling_size_MHz": 31.6, "highest_NQR_line_MHz": 16.5}, "Ga2": {"Vzz_1e21_V_per_m2": 4.92, "asymmetry": 0.59, "Vzz_axis": "at 85° to its shortest bond (to Pd)", "isotope": "69Ga", "quadrupole_coupling_size_MHz": 20.4, "highest_NQR_line_MHz": 10.8}}}, "ground_state": {"method": "r²SCAN", "program": "our DFT code", "energy_above_hull_meV_per_atom": 49, "magnetic_order": "none"}, "notes_on_the_results": {"notes": ["By Löwdin's projections, Ga1's p orbital along the axis of Vzz holds 0.80 electrons, and the two across it 0.69 each on average; Ga2's p orbital along the axis of Vzz holds 0.67 electrons, and the two across it 0.77 each on average. These counts move charge from anions to cations, so they compare only between sites with like neighbours, and to about 0.03 electron. In our tests an imbalance of under 0.2 electron followed the gradient poorly.", "The gradient at Pd1, Pd2 and Pd3 is what is left of large parts that cancel. In our repeats of gradients over 0.3 × 10²¹ V/m² that passed our other checks, our DFT code's and VASP's sizes differed by over a quarter at 3 of 36 sites of Pd and 12 of 55 of Pt.", "At Sr, Pd1, Pd2 and Pd3, a coarser mesh of k-points may change the gradient by up to a quarter, or by 0.04 × 10²¹ V/m² where it is small.", "Where the asymmetry is near 1, Vzz's sign and axis say little."]}, "run_times": {"this_property": ["Our DFT code, r²SCAN single point with electric field gradients, 2 runs (13 atoms): 34 s (450 k-points) and 44 s (960 k-points) on 16 vCPUs (Intel Xeon).", "Our DFT code, r²SCAN single point (13 atoms, 450 k-points): 58 s on 16 vCPUs (Intel Xeon).", "Together these used 36 vCPU-minutes."]}}